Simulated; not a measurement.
{"formula": "MnO", "space_group": "Fm-3m", "property": "the paramagnet's gap, local moments and mass enhancement, from its d electrons' repulsion", "method": {"name": "DFT+DMFT, starting from the crystal as relaxed in r²SCAN+U (U = 1.7 eV on Mn)", "program": "w2dynamics 1.1.5; Quantum ESPRESSO 7.5; TRIQS 4.0.2", "settings": {"double_counting": "following", "bands": "pbesol", "kelvin": 600, "anion_u": true}, "run_in": "PBEsol+DMFT at 600 K", "by_quantity": ["band gap: PBEsol+DMFT at 600 K, paramagnetic"], "in_general": "Dynamical mean-field theory solves open d shells' density–density repulsion by quantum Monte Carlo, without magnetic order, spin–orbit coupling or correlations between atoms. It starts from DFT, with a fixed U lowering anions' p levels. U is from linear response (±0.5 eV), and J 70% of the atom's. Gaps are mostly within 1 eV of measurement (Fe₂O₃'s is nearly doubled), γ within about threefold. Some Mott insulators stay metallic. This calculation starts from PBEsol's bands. In our tests its gaps on r²SCAN's and PBEsol's bands differed by up to about 0.8 eV, either way. On r²SCAN's its γ was lower in 9 of 10 metals, typically by 15%, and so further below measurement in 8. On r²SCAN's bands over a third of the high-spin oxides of Mn, Fe and Co didn't settle, and so got no values. On PBEsol's, the fluoride MnF₂'s gap is 2 to 4 eV too narrow. Quantum ESPRESSO gives the bands and U. TRIQS gives the orbitals and lattice sums, and w2dynamics the Monte Carlo, which TRIQS repeats. Our own scripts run the loop, fit the self-energy, and derive gaps, masses and γ.", "caveats": ["A broad band may give none, though it holds many states. The gap is found from a self-energy that is continued from imaginary frequencies, so gaps that differ by under about 0.4 eV may differ only by noise.", "Hund's coupling, the double counting and the use of a U on anions were chosen here to suit measured gaps, masses and heat capacities, perhaps including this crystal's."]}, "notes": ["DFT+DMFT of the paramagnet at 600 K, by w2dynamics and TRIQS on Quantum ESPRESSO's PBEsol bands without spin. The p levels are lowered by a fixed U, from linear response in other compounds: 8 eV on O. The d shells have U from linear response and J at 70% of the free atom's: 6.2 and 0.76 eV for Mn."], "structure": {"cell": {"a": 4.442}, "sites": [["Mn", "4a", 0, 0, 0], ["O", "4b", 0.5, 0.5, 0.5]], "relaxed_in": "r²SCAN+U (U = 1.7 eV on Mn)", "starting_structure": "a measured one from the Crystallography Open Database"}, "values": {"paramagnet's_state_by_DMFT_(insulator_semimetal_bad_metal_damped_metal_or_Fermi_liquid)": "insulator", "paramagnet's_gap_by_DMFT_in_eV": 3.0, "magnetic_ions'_share_of_the_states_at_the_poorer_edge_of_the_gap_by_DMFT_taken_as_0_if_there_is_no_gap_or_a_wide_band_sets_it_in_%": 0, "mass_enhancement_by_DMFT": null, "electronic_heat_capacity_coefficient_γ_by_DMFT_per_formula_unit_in_mJ/(mol_K²)": null, "paramagnet's_largest_lasting_local_moment_along_one_axis_by_DMFT_in_μB": 4.8, "largest_instantaneous_local_moment_along_one_axis_by_DMFT_in_μB": 4.86}, "notes_on_the_results": {"notes": ["The paramagnet is an insulator, with a gap of 3.0 eV, where the bands have none. A wide band with few states sets that gap. The main bodies of states begin 4.6 eV apart, and are 66% Mn d on the filled side and 90% Mn d on the empty one.", "Mn's d shell holds 5.13 electrons with its share of the bonds (5.47 in the bands), and that number fluctuates by ±0.38. Electrons in each orbital, lowest level first: t₂g 1.01 × 3; eg 1.05 × 2.", "Mn's moment is 4.86 μB at any instant, as a root mean square along one axis, and 4.84 μB of that lasts rather than being screened. Its d states peak at about −3.3 and +4.4 eV from the middle of the gap. Peaks that lie over 1 eV away are rough, and may merge. A broad band may give none, though it holds many states. The gap is found from a self-energy that is continued from imaginary frequencies, so gaps that differ by under about 0.4 eV may differ only by noise."]}, "run_times": {"this_calculation": ["Quantum ESPRESSO, DFPT@PBEsol linear-response Hubbard U with its ground state (2 atoms, 1 perturbed atom, coarse k- and q-meshes): 11 s on 16 vCPUs (AMD EPYC)."]}}